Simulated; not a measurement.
{"formula": "MnScF7", "space_group": "P2_1", "property": "magnetic ordering temperature, exchange couplings and magnons", "method": {"name": "r²SCAN+U (U = 1.7 eV on Mn) fit to collinear orders' energies, with a classical Monte Carlo", "program": "The DFT code and UppASD 6.0.2", "known_error": "On oxides and fluorides with a U it was mostly too low, and came within a quarter of the measured ordering temperature for 7 of 9 in our first test but only 1 of 11 in a second, where it gave 0.1 to 2 times the measured one, and it was far too high for a ferromagnetic iodide."}, "notes": ["These values belong to the calculated collinear order, which may well not be the real one, and another order would have others.", "The couplings are from the energies of collinear orders, with the relaxed crystal held. 16 runs were made, in cells of up to 36 atoms. The k-meshes have 24 to 48 points.", "The model leaves out anisotropy, which can hold a collinear order against a small gain.", "The Curie–Weiss temperature is much rougher than an ordering temperature, and can have the wrong sign where couplings compete.", "A coupling's neighbours are the number of such pairs that an atom of its first site has, on average.", "With the same couplings, quantum spins S would have mean-field and Curie–Weiss temperatures (S + 1)/S times as large as these classical ones.", "With a U the couplings and magnons may still be too strong. Classical spins order too low, which can hide that in the temperature.", "The remaining notes are on the crystal's structure and ground state.", "In our tests on five chlorides and bromides, the gap in r²SCAN with a U was up to 1.5 eV too narrow. We have tested no fluoride, whose gap may be several eV too narrow.", "r²SCAN+U can choose the wrong magnetic order, or give one to a crystal that really has none."], "caution": "Some of these results are doubtful; see the notes after them.", "values": {"neel_temperature_K": null, "mean_field_temperature_K": null, "curie_weiss_temperature_K": -3.3, "model_keeps_the_order": false, "magnon_bandwidth_meV": null, "mean_spins_with_what_they_induce_μB": {"Mn": 3.0}, "chief_couplings": [{"pair": "Mn–Mn", "distance_Å": 4.86, "neighbours": 2, "spins": "parallel", "J_meV": 0.03}, {"pair": "Mn–Mn", "distance_Å": 5.07, "neighbours": 2, "spins": "parallel", "J_meV": -0.01}, {"pair": "Mn–Mn", "distance_Å": 5.15, "neighbours": 2, "spins": "opposed", "J_meV": -0.23}, {"pair": "Mn–Mn", "distance_Å": 5.19, "neighbours": 2, "spins": "parallel", "J_meV": -0.1}, {"pair": "Mn–Mn", "distance_Å": 5.52, "neighbours": 2, "spins": "opposed", "J_meV": -0.09}, {"pair": "Mn–Mn", "distance_Å": 7.05, "neighbours": 2, "spins": "opposed", "J_meV": -0.01}, {"pair": "Mn–Mn", "distance_Å": 7.58, "neighbours": 2, "spins": "opposed", "J_meV": -0.01}]}, "structure": {"cell": {"a": 5.523, "b": 5.192, "c": 7.9, "beta": 107.87}, "sites": [["Mn", "2a", 0.1562, 0, 0.2721], ["Sc", "2a", 0.3765, 0.0069, 0.7981], ["F", "2a", 0.0812, 0.9878, 0.0411], ["F", "2a", 0.036, 0.214, 0.731], ["F", "2a", 0.1217, 0.6986, 0.7435], ["F", "2a", 0.2297, 0.001, 0.5146], ["F", "2a", 0.3514, 0.2863, 0.2848], ["F", "2a", 0.432, 0.7968, 0.2992], ["F", "2a", 0.4687, 0.2759, 0.9921]], "relaxed_in": "r²SCAN+U (U = 1.7 eV on Mn)", "starting_structure": "a guess, made by putting other elements into another crystal's structure, and relaxing or resizing it with learned potentials"}, "ground_state": {"method": "r²SCAN+U", "program": "dft", "energy_above_hull_meV_per_atom": 0, "magnetic_order": "antiferromagnetic"}, "notes_on_the_results": {"notes": ["They are fitted to E = −Σ J e·e over pairs of unit vectors, so a positive J favours parallel spins. There are 7 couplings, out to 7.6 Å, which take in those of longer bonds. The fit has no separate term for one bond within that reach, at 7.58 Å, so its coupling is either missing or taken in by others. The fit misses the energies by 0.00 meV per spin, where those energies span 0.73 meV per spin.", "All of one atom's couplings add up to: Mn +0.53 meV. In such a sum each counts as positive where it favours this order. In the model, parallel spins lie 0.69 meV per spin above this order, with the structure held.", "Cooled in UppASD, the model ends in a spiral or canted state, 0.01 meV per spin below this order. That gain is 3.7% of the cooled state's energy. In that state the Mn–Mn pairs at 5.15 Å that are opposed in this order have a mean cosine of −0.77, and the Mn–Mn pairs at 5.19 Å that are parallel in this order have a mean cosine of +0.17.", "In a classical Monte Carlo (UppASD) the cooled state orders at 0.99 K, against 2.1 K in mean field. Since that state isn't the collinear order that was calculated, neither of its temperatures is given as a value."]}, "run_times": {"this_property": ["r²SCAN+U single point, 15 runs (spin-polarised): from 14 s (18 atoms, 48 k-points) to 33 s (36 atoms, 24 k-points) on 16 vCPUs (AMD EPYC), summing to 5.8 min.", "r²SCAN+U single point (18 atoms, 48 k-points, spin-polarised): 27 s on 4 vCPUs (AMD EPYC).", "UppASD, classical Heisenberg Monte Carlo temperature scan with the model's ground state (4 spins and 28 couplings per cell, supercells of some thousands of spins): 17 s on 16 vCPUs (Intel Xeon).", "Together these used 98 vCPU-minutes."]}}